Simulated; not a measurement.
{"material": "amorphous SiO₂/largely crystalline HfO₂ with an oxide layer of 75% Be and 25% Y", "family": "dipole layers between amorphous silica and largely crystalline hafnia", "design": {"dopant": "Be", "codopant": "Y", "share": 25}, "added_cations_1e14_per_cm2": {"Be": 5.44, "Y": 1.81}, "method": "Learned potentials made this structure. NEP89 quenched the two films, and PET-MAD relaxed them, and then, with every mass set to 25 u, melted the middle of the stack at 5000 K, held it at 3200 K for 4.5 ps, cooled it to 1400 K in 9 ps and then to 100 K, and relaxed it. r²SCAN at 500 eV (PAW, Γ point, dipole correction) then relaxed it for up to 12 steps, towards 0.12 eV/Å. Atoms tagged 0 stayed where the potentials put them, and those tagged 2 moved as one body. The undoped stacks' and crystalline oxides' values were calculated beforehand in the DFT code, with the same PAW files. A threshold shift is the vacuum step of a blank, which is the same stack with a layer of HfO₂, less this stack's.", "check_against_measurements": "This method missed its check: for six elements, differences between mean shifts were 0.32 V off, where 0.25 was allowed and predicting no change gives 0.44. That supports a large change's direction, and not its size. The other quantities are unchecked. No measured shift was compared for Be. Measured with Y alone, in other stacks: −0.14 V for 0.1 nm of its oxide, and −0.22 V for 0.7 nm (Zheng et al., IEEE Transactions on Electron Devices, 2022).", "limits": "There is no silicon channel, gate metal or fixed charge, and the layer was put at the interface by hand. The potentials have no explicit long-range electrostatics. PET-MAD's energies favour large dipoles more than r²SCAN's do, so it probably exaggerates differences between layers. The slab's free faces can set its gap. The melt's height is fixed by an assumed volume for each oxide, which the added thickness mostly repeats.", "note": "This is one small glass. Its step scatters from glass to glass by 0.6 to 1.2 V, depending on the layer, so only the mean of many is a prediction. A state's shares are as the DFT code divides it among the atoms, and another division would give other shares.", "zero_of_the_shifts": "The blank only adds HfO₂ to HfO₂, which should shift nothing, yet its vacuum step lies 0.26 ± 0.05 V from that of the stack with no layer, for an unknown cause. So the zero of these shifts is unsure by about that much, and those from the blank were mostly more negative than the measured ones. This layer's mean shift is negative from the blank and positive from the stack with no layer, so the calculation doesn't show which way it moves a threshold.", "threshold_shift_of_all_cells_V": {"mean": -0.084, "standard_error": 0.073, "cells": 128, "mean_from_the_stack_with_no_layer": 0.18}, "r2SCAN": {"vacuum_step_hafnia_less_silica_eV": -1.095, "slab_gap_eV": 4.432, "highest_filled_state_shares": {"O": 0.95, "Si": 0.0, "Hf": 0.04, "Y": 0.0, "Be": 0.0}, "lowest_empty_state_shares": {"O": 0.45, "Si": 0.0, "Hf": 0.47, "Y": 0.07, "Be": 0.01}, "threshold_shift_V": 0.328, "largest_force_left_eV_per_angstrom": 0.102, "dopants": {"Be": {"effective_coordination_number": 3.08, "oxygen_bond_angstrom": 1.586, "share_of_its_oxygens_on_Si": 0.33, "share_of_its_oxygens_on_Hf": 0.6}, "Y": {"effective_coordination_number": 5.13, "oxygen_bond_angstrom": 2.252, "share_of_its_oxygens_on_Si": 0.09, "share_of_its_oxygens_on_Hf": 0.82}}, "Si_O_Si_bridges": 44, "oxygens_on_one_Si": 8, "O_O_bonds": 0}, "structure_from_the_learned_potentials": {"cell_angstrom": [10.5, 10.5, 28.0], "elements": "O Si Si O O Si Si O O Si O O O O O O Si Si O O O O O Si O O O O O Si O O Si Si Si O O O O O Si O Si O O Si O Si O O O O O O Si Si Si O Si O Si O O O O O Si Si Si O O O O O Hf O O O O O Hf O Hf O Hf O O O O Hf O O O O O Hf O Hf Hf O Hf O O Hf Hf O O O O Hf O O Hf O O Hf Hf O Hf Hf O Hf Hf O O O Hf O O O O Hf O Hf O O Hf Hf O O O O O O O Y Y O O O O O Be O O Be Be Be Be O Be", "tags": "10001001011011011111001100001111101001110010110010011001110010110010011122221221212122121122222112222121121211221221121211111121211221122211111111111111111111111", "positions_angstrom": [[2.514, 10.458, 12.325], [0.858, 0.258, 6.532], [0.683, 7.931, 6.184], [0.767, 7.976, 7.814], [7.892, 6.867, 13.814], [5.648, 7.048, 6.438], [1.409, 3.101, 6.597], [3.979, 5.726, 12.744], [6.904, 7.275, 5.386], [3.365, 0.671, 11.036], [10.324, 10.179, 12.407], [8.52, 2.298, 8.059], [6.639, 1.747, 13.025], [4.14, 9.941, 10.301], [2.857, 6.079, 7.904], [9.084, 4.917, 12.256], [1.307, 6.585, 11.49], [6.116, 1.264, 11.565], [9.827, 8.729, 9.528], [1.583, 9.447, 10.321], [10.346, 3.455, 6.338], [1.143, 9.414, 5.65], [10.296, 2.616, 12.99], [5.996, 0.703, 14.198], [4.306, 6.373, 5.782], [8.108, 4.556, 6.838], [7.948, 8.412, 7.471], [8.141, 2.042, 5.586], [6.382, 10.168, 11.656], [7.766, 2.681, 9.482], [8.308, 7.325, 11.269], [2.508, 6.757, 10.404], [5.079, 6.198, 11.621], [8.178, 8.204, 5.85], [5.506, 9.161, 10.773], [1.36, 10.481, 8.055], [1.685, 6.778, 5.656], [2.304, 1.612, 10.287], [6.41, 9.018, 9.447], [1.326, 7.965, 12.398], [8.206, 0.493, 6.14], [6.148, 6.028, 7.586], [7.996, 6.138, 12.356], [6.993, 0.261, 7.234], [1.448, 5.405, 12.549], [1.154, 9.502, 11.903], [1.627, 2.932, 8.184], [8.802, 3.104, 6.663], [3.666, 10.151, 17.152], [5.395, 8.51, 7.168], [6.852, 3.969, 9.089], [8.754, 2.864, 10.733], [4.811, 5.885, 10.029], [9.749, 0.4, 6.654], [2.838, 5.842, 6.31], [1.83, 3.076, 9.771], [9.25, 7.232, 9.935], [6.515, 5.556, 12.004], [6.639, 9.308, 7.903], [1.596, 1.596, 5.964], [9.849, 3.55, 11.733], [2.412, 4.269, 6.024], [5.173, 7.848, 11.658], [6.7, 1.641, 10.1], [9.667, 7.594, 5.66], [8.064, 9.692, 5.145], [3.296, 5.72, 9.453], [0.899, 9.18, 8.905], [7.376, 5.182, 8.155], [8.462, 6.171, 8.927], [0.605, 3.611, 10.663], [2.991, 4.189, 9.874], [4.681, 6.638, 21.044], [4.351, 8.388, 22.855], [3.203, 10.138, 22.429], [7.16, 4.888, 22.808], [0.363, 3.241, 17.441], [9.604, 8.391, 22.852], [7.203, 10.141, 20.849], [0.816, 1.298, 19.174], [0.539, 1.388, 21.322], [0.976, 1.007, 14.63], [5.796, 4.887, 21.33], [6.352, 8.396, 19.14], [3.206, 3.138, 22.426], [1.908, 4.893, 22.805], [8.507, 1.722, 18.61], [7.209, 6.632, 20.847], [6.032, 1.435, 19.156], [4.81, 1.373, 17.338], [4.679, 3.138, 21.036], [4.677, 10.141, 21.044], [9.93, 6.642, 21.039], [1.906, 1.388, 22.795], [9.603, 4.893, 22.855], [9.453, 0.379, 14.154], [3.282, 2.945, 16.765], [8.459, 6.638, 22.432], [5.794, 1.39, 21.334], [9.601, 1.384, 22.85], [8.457, 3.139, 22.437], [5.924, 3.279, 17.317], [1.953, 3.142, 20.842], [2.007, 3.1, 18.656], [4.599, 4.8, 17.244], [7.209, 3.139, 20.851], [9.13, 9.92, 18.001], [9.929, 3.142, 21.047], [3.157, 7.17, 16.899], [7.396, 10.336, 18.77], [9.923, 10.138, 21.034], [7.162, 8.388, 22.801], [2.028, 6.665, 18.648], [1.953, 10.135, 20.842], [1.958, 6.638, 20.842], [10.063, 1.31, 17.395], [7.266, 6.519, 18.637], [4.348, 1.393, 22.854], [4.806, 8.462, 17.522], [3.205, 6.637, 22.43], [3.205, 4.875, 18.638], [7.309, 3.293, 18.768], [2.273, 10.143, 18.713], [6.16, 10.127, 17.256], [0.786, 4.858, 19.294], [1.056, 10.266, 16.938], [0.544, 4.892, 21.328], [2.503, 9.269, 14.716], [1.91, 8.39, 22.799], [9.069, 1.486, 15.727], [0.864, 8.404, 19.076], [8.457, 10.138, 22.431], [7.16, 1.392, 22.81], [7.464, 8.25, 15.137], [3.449, 8.416, 19.057], [4.35, 4.884, 22.849], [0.543, 8.392, 21.324], [5.792, 8.389, 21.33], [8.084, 7.521, 16.969], [7.313, 10.199, 14.395], [6.087, 4.918, 19.272], [5.481, 1.529, 15.455], [9.484, 9.107, 15.082], [4.738, 10.366, 13.658], [0.054, 6.434, 10.488], [3.569, 7.208, 14.738], [10.209, 8.311, 17.047], [5.686, 6.492, 17.427], [8.601, 4.884, 18.361], [4.53, 1.667, 11.533], [3.303, 1.472, 18.854], [3.847, 5.017, 15.413], [10.309, 4.868, 18.009], [2.358, 3.395, 13.976], [0.46, 6.265, 17.363], [2.682, 4.691, 13.05], [1.646, 10.344, 15.45], [3.106, 3.634, 15.319], [1.105, 2.406, 13.868], [5.441, 8.085, 15.414], [3.294, 10.111, 13.714]]}, "structure_after_r2SCAN": {"cell_angstrom": [10.5, 10.5, 28.0], "elements": "O Si Si O O Si Si O O Si O O O O O O Si Si O O O O O Si O O O O O Si O O Si Si Si O O O O O Si O Si O O Si O Si O O O O O O Si Si Si O Si O Si O O O O O Si Si Si O O O O O Hf O O O O O Hf O Hf O Hf O O O O Hf O O O O O Hf O Hf Hf O Hf O O Hf Hf O O O O Hf O O Hf O O Hf Hf O Hf Hf O Hf Hf O O O Hf O O O O Hf O Hf O O Hf Hf O O O O O O O Y Y O O O O O Be O O Be Be Be Be O Be", "tags": "10001001011011011111001100001111101001110010110010011001110010110010011122221221212122121122222112222121121211221221121211111121211221122211111111111111111111111", "positions_angstrom": [[2.727, 10.463, 12.241], [0.858, 0.258, 6.532], [0.683, 7.931, 6.184], [0.767, 7.976, 7.814], [8.104, 7.062, 13.764], [5.648, 7.048, 6.438], [1.409, 3.101, 6.597], [4.006, 5.906, 12.709], [6.904, 7.275, 5.386], [3.461, 0.754, 10.944], [10.538, 10.402, 12.314], [8.52, 2.298, 8.059], [6.801, 1.944, 12.84], [4.235, 10.051, 10.165], [2.857, 6.079, 7.904], [9.12, 5.018, 12.242], [1.33, 6.668, 11.448], [6.198, 1.327, 11.481], [9.833, 8.79, 9.503], [1.664, 9.441, 10.278], [10.346, 3.455, 6.338], [1.143, 9.414, 5.65], [10.446, 2.78, 12.979], [6.266, 0.999, 14.128], [4.306, 6.373, 5.782], [8.108, 4.556, 6.838], [7.948, 8.412, 7.471], [8.141, 2.042, 5.586], [6.4, 10.225, 11.654], [7.815, 2.712, 9.482], [8.316, 7.41, 11.208], [2.533, 6.824, 10.363], [5.12, 6.308, 11.597], [8.178, 8.204, 5.85], [5.547, 9.238, 10.731], [1.36, 10.481, 8.055], [1.685, 6.778, 5.656], [2.33, 1.677, 10.297], [6.475, 9.004, 9.449], [1.351, 8.037, 12.374], [8.206, 0.493, 6.14], [6.148, 6.028, 7.586], [8.063, 6.265, 12.346], [6.993, 0.261, 7.234], [1.475, 5.445, 12.448], [1.299, 9.576, 11.864], [1.627, 2.932, 8.184], [8.802, 3.104, 6.663], [4.164, 10.545, 17.014], [5.395, 8.51, 7.168], [6.852, 3.969, 9.089], [8.767, 2.949, 10.76], [4.844, 5.946, 10.023], [9.749, 0.4, 6.654], [2.838, 5.842, 6.31], [1.85, 3.13, 9.755], [9.259, 7.28, 9.887], [6.552, 5.713, 12.062], [6.639, 9.308, 7.903], [1.596, 1.596, 5.964], [9.898, 3.667, 11.71], [2.412, 4.269, 6.024], [5.168, 7.96, 11.644], [6.802, 1.587, 10.008], [9.667, 7.594, 5.66], [8.064, 9.692, 5.145], [3.323, 5.762, 9.449], [0.899, 9.18, 8.905], [7.376, 5.182, 8.155], [8.472, 6.179, 8.915], [0.603, 3.68, 10.591], [3.025, 4.228, 9.864], [5.27, 7.062, 20.904], [4.94, 8.811, 22.715], [3.792, 10.562, 22.289], [7.749, 5.312, 22.669], [0.87, 3.646, 17.301], [10.193, 8.815, 22.712], [7.792, 10.565, 20.71], [1.356, 1.713, 19.03], [1.128, 1.812, 21.183], [1.344, 1.266, 14.488], [6.385, 5.311, 21.191], [6.9, 8.809, 18.999], [3.795, 3.562, 22.287], [2.497, 5.317, 22.665], [9.046, 2.125, 18.5], [7.798, 7.056, 20.708], [6.584, 1.86, 19.026], [5.314, 1.774, 17.245], [5.268, 3.562, 20.896], [5.266, 10.565, 20.905], [10.519, 7.066, 20.9], [2.495, 1.812, 22.655], [10.192, 5.317, 22.716], [9.745, 0.763, 14.035], [3.75, 3.324, 16.688], [9.048, 7.062, 22.292], [6.383, 1.814, 21.194], [10.19, 1.808, 22.711], [9.046, 3.563, 22.298], [6.432, 3.684, 17.191], [2.542, 3.566, 20.703], [2.533, 3.506, 18.516], [5.111, 5.202, 17.12], [7.798, 3.563, 20.711], [9.647, 10.305, 17.874], [10.518, 3.566, 20.907], [3.681, 7.526, 16.808], [7.922, 10.749, 18.633], [10.512, 10.562, 20.894], [7.751, 8.812, 22.661], [2.546, 7.063, 18.517], [2.542, 10.559, 20.702], [2.547, 7.062, 20.703], [10.574, 1.707, 17.278], [7.799, 6.922, 18.498], [4.937, 1.817, 22.715], [5.325, 8.87, 17.406], [3.794, 7.061, 22.29], [3.748, 5.277, 18.53], [7.85, 3.706, 18.621], [2.794, 10.542, 18.575], [6.66, 10.543, 17.132], [1.322, 5.27, 19.144], [1.533, 10.658, 16.83], [1.133, 5.316, 21.188], [2.762, 9.461, 14.656], [2.499, 8.814, 22.66], [9.487, 1.831, 15.654], [1.394, 8.809, 18.93], [9.046, 10.561, 22.291], [7.748, 1.816, 22.67], [7.898, 8.569, 15.013], [3.982, 8.826, 18.931], [4.939, 5.308, 22.71], [1.132, 8.816, 21.184], [6.38, 8.813, 21.191], [8.58, 7.894, 16.82], [7.627, 10.54, 14.28], [6.646, 5.323, 19.138], [5.885, 1.95, 15.334], [9.84, 9.461, 14.942], [4.94, 10.687, 13.726], [0.072, 6.51, 10.45], [4.021, 7.522, 14.669], [10.703, 8.698, 16.877], [6.202, 6.885, 17.316], [9.139, 5.29, 18.202], [4.621, 1.758, 11.429], [3.839, 1.865, 18.751], [4.285, 5.358, 15.314], [10.832, 5.268, 17.853], [2.587, 3.697, 14.016], [0.977, 6.668, 17.218], [2.762, 4.922, 13.028], [2.001, 10.638, 15.335], [3.503, 3.985, 15.258], [1.362, 2.689, 13.841], [5.885, 8.455, 15.319], [3.522, 10.311, 13.642]]}, "run_times": ["melt and quench of 2 cells with the learned potential PET-MAD, 64 runs (161 atoms): 2,073 to 7,025 s each on 4 vCPUs (AMD EPYC, Intel Xeon).", "r²SCAN relaxation, 128 runs (161 atoms): 112 to 794 s each on 16 vCPUs (AMD EPYC, Intel Xeon).", "HSE06 single point, 4 runs (161 atoms): 350 to 705 s each on 16 vCPUs (AMD EPYC, Intel Xeon)."]}